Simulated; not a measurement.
{"formula": "HfZr2C3", "space_group": "P-3m1", "property": "band gap", "method": {"name": "HSE06, without phonons or spin–orbit coupling", "program": "dft", "known_error": "In our tests HSE06 closed several narrow gaps, of up to 0.3 eV, and an optical one of 0.75 eV. A zero can also be false where the real crystal has a lower symmetry."}, "structure": {"cell": {"a": 3.315, "c": 8.122}, "sites": [["Hf", "1a", 0, 0, 0], ["Zr", "2d", "1/3", "2/3", 0.3321], ["C", "1b", 0, 0, 0.5], ["C", "2d", "1/3", "2/3", 0.8365]], "relaxed_in": "r²SCAN", "starting_structure": "a calculated one from the Open Quantum Materials Database"}, "values": {"band_gap_eV": 0.0}, "ground_state": {"method": "r²SCAN", "program": "dft", "energy_above_hull_meV_per_atom": 3, "band_gap_eV": 0.0, "band_gap_with_spin_orbit_eV": 0.0, "magnetic_order": "none"}, "run_times": {"this_property": ["HSE06 single point with band energies (6 atoms, 243 k-points, bands at 3 k-points): 39 s on 16 vCPUs (AMD EPYC)."]}}